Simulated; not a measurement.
{"property": "adsorption energy", "adsorbate": "WCl5", "adsorbate_name": "tungsten pentachloride", "adsorbate_formula": "Cl5W", "surface": "bare TiN(111), ending in Ti", "series": ["Adsorption of compounds of W on bare TiN(111), ending in Ti, changing the ligands", "Adsorption of the compounds MCl5 on bare TiN(111), ending in Ti, changing the central atom M", "Adsorption of WCl5 on TiN(111), changing how the surface is ended"], "definition": "The energy of the slab with one adsorbate, less those of the relaxed clean slab and the free adsorbate, so that a negative one means binding. It has no zero-point, thermal or spin–orbit term.", "method": "Plane-wave PAW DFT, with a dipole correction and Gaussian smearing of 0.2 eV, extrapolated to none. r²SCAN+rVV10 relaxed the slabs at a cutoff of 570 eV with a shifted 2×2 mesh, and their energies are single points with a shifted 3×3 mesh. rev-vdW-DF2 and vdW-DF2 each relaxed the lowest structure and its references again, with no search of its own (so a looser form may be lower in it) and with the slab scaled to its own lattice, at 510 eV (570 for vdW-DF2). The free adsorbate is in a box, at Γ with 0.01 eV of smearing. The DFT code's cutoffs are the middle of a smooth edge, and its single points have its search for lower electronic states. Its runs with the adsorbate are spin-polarised, with a free moment.", "slab": "The slab was cut from the bulk crystal, with 7 atomic layers, of which 4 are Ti. The lowest 3 are held at the bulk's places. A held layer of O covers its back. Its cell has 48 Ti, 36 N and 12 O, and one adsorbate on one side, which is 1.08 per nm².", "search": "The learned potential PET-MAD with D3, the learned potential PET-OMat with D3 and another learned potential proposed poses from 288 starts and 96 further moves. DFT took a few steps in 14 trials, and went on to relax 2. The search was for the whole molecule, and didn't look for its reactions, whose products may lie much lower. Starts were put in contact, so a barrier may lie between the gas and a structure here.", "known_errors": "Against 5 measured energies of small molecules on RuO₂, IrO₂ and TiN, r²SCAN+rVV10 failed our check. It missed them by 0.47 eV on average (41% of their mean), mostly binding too strongly. The other methods' errors in the energies were 31% in rev-vdW-DF2, 17% in vdW-DF2 and 36% in RPBE. None of those adsorbates had Cl or W. Against the RPA on its own structures, on Cu, Ru, Mo and TiN, r²SCAN+rVV10 bound molecules more strongly by 0.42 eV on average (44%, in 38 cases), and atoms and radicals by 0.45 eV (12%, in 17). rev-vdW-DF2 did so by 21% and 13%. In 70 random cases, two searches that were at least as thorough as this one differed by over 0.05 eV in five (by up to 1.2 eV, or about 50%), and in a sixth only one of them found a minimum with the molecule whole. So a lower structure is missed in a few per cent or more. In 25 cases, 1.3 to 2 times the area moved the energy by 0.02 eV on average (1%), and 0.19 at most. On ten metallic faces two more held layers moved CO's and O's energies by 0.06 eV on average (2%), and by 0.13 at most.", "notes": ["This slab's lowest state is magnetic in r²SCAN+rVV10, and more weakly so in RPBE, which wasn't checked against a measurement.", "That magnetism lowers the clean slab by 0.7 eV in r²SCAN+rVV10, which is probably much exaggerated."], "doubts": ["Some of these results are doubtful; see the notes after them."], "adsorption_energy_eV": {"r²SCAN+rVV10": -8.08, "rev-vdW-DF2": -8.11, "vdW-DF2": null}, "why_null": {"vdW-DF2": "It didn't keep this form in that functional. It is split into Cl2W (bonded to the surface's Ti) and 3 × Cl (bonded to the surface's Ti). Within the adsorbate 3 W–Cl bonds opened."}, "agreement": "The 2 functionals agree on the sign. They span 0.03 eV, or 0% of r²SCAN+rVV10's value.", "lower_product_from_another_start": {"about": "So in r²SCAN+rVV10 the whole adsorbate is at best metastable. The barrier to this wasn't calculated and may be high, and other products may lie lower.", "binding": "It is split into W (bonded to the surface's Ti) and 5 × Cl (bonded to the surface's Ti). Within the adsorbate 5 W–Cl bonds opened.", "energy_from_the_same_zero_eV": {"r²SCAN+rVV10": -11.22, "rev-vdW-DF2": -11.36, "vdW-DF2": -10.7}}, "log10_of_the_desorption_rate_per_s": {"about": "Only an estimate, which takes the binding energy for the barrier. Its prefactor of 1e16 per second is assumed, and could be off by two or three powers of ten. Each 0.1 eV of error in the energy is about another, and r²SCAN+rVV10 mostly binds too strongly, so the true rate is probably higher, and may lie outside the range. A reaction may come first.", "150 °C": {"r²SCAN+rVV10": -80, "range_over_the_functionals": [-81, -80]}, "300 °C": {"r²SCAN+rVV10": -55, "range_over_the_functionals": [-55, -55]}}, "in_r²SCAN+rVV10": {"geometry": {"about": "A bond here is a distance within 0.4 Å of the sum of two covalent radii, or 0.3 Å with H.", "binding": "Its W is bonded to 4 Ti of the surface; 4 of its Cl are each bonded to 3 Ti of the surface.", "bonds_to_the_surface": {"adsorbate W (which had bonds to 5 Cl) to surface Ti (which had 3 N among its neighbours)": {"ang": [2.53, 2.53, 3.13, 3.19], "bond_index_ICOBI": [0.88, 0.88, 0.33, 0.28]}, "adsorbate Cl (which had bonds to 1 W) to surface Ti (which had 3 N among its neighbours)": {"ang": [2.45, 2.46, 2.5, 2.51, 2.58, 2.58, 2.58, 2.6, 2.65, 2.67, 2.73, 2.74], "bond_index_ICOBI": [0.36, 0.36, 0.34, 0.33, 0.29, 0.29, 0.27, 0.26, 0.2, 0.2, 0.18, 0.18]}}, "height_of_its_lowest_Cl_over_the_outermost_Ti_ang": 1.92, "its_most_changed_bonds_free_and_adsorbed_ang": {"W–Cl": [[2.234, 2.499], [2.225, 2.488], [2.237, 2.494], [2.31, 2.49]]}, "largest_move_in_the_slab_but_for_H_ang": {"Ti": 0.17}, "shortest_distance_to_its_periodic_images_ang": 5.8}, "parts_of_the_energy_eV": {"straining_the_slab": 0.29, "straining_the_adsorbate": 2.32, "between_its_periodic_images_without_the_slab": -0.01, "joining_the_two_in_those_shapes": -10.68}, "rVV10's_term_within_the_whole_eV": -0.82, "bader_charges_e": {"net_on_the_adsorbate's_atoms": -2.97, "at_its_closest_bonds_before_and_after": {"adsorbate W (which had bonds to 5 Cl)": [2.25, 0.64], "adsorbate Cl (which had bonds to 1 W)": [-0.42, -0.77], "surface Ti (which had 3 N among its neighbours)": [1.04, 1.4]}}, "dipole_of_the_free_adsorbate_debye": 0.58, "work_function_clean_and_covered_eV": [4.57, 5.12], "d_band_centre_of_the_clean_site_from_the_fermi_level_eV": {"Ti": 1.07}, "moments_muB": {"free_adsorbate": 1.0, "clean_slab": 9.29, "slab_with_the_adsorbate": 3.47, "of_which_on_the_adsorbate_by_hirshfeld": 0.26, "sum_of_the_slab's_atoms'_sizes_clean_and_covered": [11.3, 3.9]}, "vibrations": {"about": "Harmonic and unscaled. The slab is fixed but for atoms bonded to the adsorbate (unless 6.5 or more times as heavy as their partner), so some modes are partly the slab's. The zero-point change is with all of it fixed. The adsorbed list has only modes with over 12% of their kinetic energy on the adsorbate, so it may lack the Ti–W stretching against the surface, in which mostly the slab's lighter atom moves. Modes against the surface are rough, and those under 100 cm⁻¹ aren't listed.", "free_per_cm": [420, 410, 390, 362, 335, 188, 169, 166, 143, 108], "adsorbed_per_cm": [326, 321, 309, 305, 297, 289, 288, 244, 242, 240, 239, 229, 227, 227, 222, 209, 194, 193, 185, 178, 145, 117, 115, 108], "change_of_zero_point_energy_on_adsorption_eV": 0.02}, "structure": {"about": "In Å, from the slab's nearest atom, with z along the outward normal.", "cell_ang": [[10.347, 0.0, 0.0], [-5.174, 8.961, 0.0], [0.0, 0.0, 29.0]], "adsorbate": ["W -2.59 3.00 2.04", "Cl -4.47 1.36 2.00", "Cl -4.47 4.64 2.00", "Cl -2.49 3.00 4.43", "Cl -0.80 1.27 1.94", "Cl -0.77 4.71 1.94"], "nearest_atoms_of_the_slab": ["Ti 0.00 0.00 0.00", "Ti -0.01 6.00 0.00", "Ti -5.16 0.00 0.02", "Ti -5.16 6.00 0.02", "Ti -2.60 4.50 0.01", "Ti -2.60 1.50 0.01", "Ti -5.14 3.00 0.12", "Ti -0.14 3.00 0.11", "N -4.32 1.51 -1.12", "N -4.32 4.48 -1.12", "N -1.75 3.00 -1.18", "N 0.85 4.48 -1.07", "N -1.71 -0.03 -1.11", "N 0.85 1.51 -1.08", "N -1.71 6.01 -1.11", "Ti -7.75 4.47 0.00", "Ti -7.76 1.53 0.00", "Ti -2.58 -1.53 -0.02", "Ti -2.58 7.53 -0.02"]}}, "as_the_other_functionals_relaxed_it": {"rev-vdW-DF2": {"lattice_longer_by_percent": 0.1, "bond_from_its_W_to_Ti_ang": 2.55}}, "orbital_levels_from_the_vacuum_eV": {"about": "An empty level within 1.2 eV of the vacuum is left out.", "r²SCAN+rVV10": {"free_adsorbate": {"highest_filled": -5.87, "lowest_empty": -5.34}}}, "notes_on_the_results": {"doubts": ["In r²SCAN+rVV10, the DFT code gave the warning unconfirmed_state for the slab with the adsorbate.", "In r²SCAN+rVV10, rev-vdW-DF2 and vdW-DF2 the slab's magnetism differs much with and without the adsorbate, so that value may include a change of magnetic state."]}, "runs_below": "They are those on the slab with its adsorbate, and any that ran out of memory. The references' had like inputs, and are left out with their warnings. The first steps were stopped after six on purpose, which the DFT code can call a failure.", "run_times": ["relaxations with a learned potential, and not DFT (102 atoms): 32 s on one shared H100.", "search for poses with the learned potential PET-MAD-S 1.6.0 and D3 (102 atoms): 676 s on 16 vCPUs (Intel Xeon).", "search for poses with the learned potential PET-OMat-S 1.0.0 and D3 (102 atoms): 517 s on 16 vCPUs (Intel Xeon).", "r²SCAN+rVV10 first steps from several poses in the DFT code, 4 runs (102 atoms): 962 to 6,315 s each on 8 vCPUs (AMD EPYC, Intel Xeon).", "r²SCAN+rVV10 relaxation (102 atoms): 1,443 s on 8 vCPUs (AMD EPYC).", "run in the DFT code that needed more memory: 3,378 s on 8 vCPUs (Intel Xeon).", "r²SCAN+rVV10 forces at displaced structures, for vibrations, in the DFT code (102 atoms): 13,785 s on 16 vCPUs (Intel Xeon).", "r²SCAN+rVV10 single point (102 atoms): 2,757 s on 16 vCPUs (Intel Xeon).", "r²SCAN+rVV10 single point (102 atoms): 783 s on 8 vCPUs (Intel Xeon).", "rev-vdW-DF2 relaxation, 2 runs (102 atoms): 153 to 297 s each on 8 vCPUs (Intel Xeon).", "rev-vdW-DF2 single point, 2 runs (102 atoms): 167 to 189 s each on 8 vCPUs (Intel Xeon).", "vdW-DF2 relaxation, 2 runs (102 atoms): 280 to 2,734 s each on 8 vCPUs (AMD EPYC, Intel Xeon).", "vdW-DF2 single point, 2 runs (102 atoms): 153 to 211 s each on 8 vCPUs (AMD EPYC, Intel Xeon)."]}